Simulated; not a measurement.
{"formula": "Zr2TiNiPd3As4", "space_group": "Pm", "property": "relaxed structure and formation energy", "method": {"name": "r²SCAN", "program": "dft", "known_error": "On compounds other than oxides and halides in our tests, it missed measured formation enthalpies by 0.06 eV per atom and volumes by 1.6% on average. Its competing phases and elements may have used any of our builds. Put on one zero, their energies agreed within 0.13 meV per atom in nine of ten, but about one magnetic run in fifty ended in another state."}, "notes": ["A learned potential took the relaxation's first steps, and DFT finished it. No distortion of lower symmetry was looked for, except any that an order of spins or orbitals brings, so the crystal may be unstable against one.", "The hull is built from a list of measured and predicted phases of these elements, in the same method. Most of those were relaxed by a learned potential and then loosely by DFT, which in a few left the potential's cell as it was.", "In our tests the cohesive energies of 22 transition metals missed by 0.4 eV per atom on average, and a compound carries its elements' errors in proportion.", "The states at the Fermi level are averaged over about 0.1 eV.", "A label such as Zr1 counts that element's sites, in the structure's order.", "The formation energy is relative to ω-Zr (lower in r²SCAN than its usual form), ω-Ti (lower in r²SCAN than its usual form), ferromagnetic fcc Ni, fcc Pd (ferromagnetic in r²SCAN, unlike the real metal; the moments lower that metal by about 10 meV per Pd atom) and black As (not its usual form).", "Our list of phases has no other structure of this formula, so none was compared."], "structure": {"cell": {"a": 6.474, "b": 3.858, "c": 7.568, "beta": 90.1}, "sites": [["Zr", "1a", 0, 0, 0], ["Zr", "1b", 0.0809, 0.5, 0.3828], ["Ti", "1a", 0.503, 0, 0.8768], ["Ni", "1b", 0.1698, 0.5, 0.7492], ["Pd", "1a", 0.3897, 0, 0.266], ["Pd", "1a", 0.908, 0, 0.6332], ["Pd", "1b", 0.6836, 0.5, 0.1319], ["As", "1a", 0.3084, 0, 0.5916], ["As", "1a", 0.7862, 0, 0.321], ["As", "1b", 0.2924, 0.5, 0.0482], ["As", "1b", 0.7676, 0.5, 0.8066]], "relaxed_in": "r²SCAN", "before_relaxation": {"source": "a calculated one from the Open Quantum Materials Database", "space_group": "Pm", "cell": {"a": 6.486, "b": 3.887, "c": 7.62, "beta": 90.18}, "sites": [["Zr", "1a", 0, 0, 0], ["Zr", "1b", 0.0804, 0.5, 0.3794], ["Ti", "1a", 0.5037, 0, 0.8748], ["Ni", "1b", 0.1754, 0.5, 0.7467], ["Pd", "1a", 0.3886, 0, 0.2617], ["Pd", "1a", 0.9075, 0, 0.6324], ["Pd", "1b", 0.6837, 0.5, 0.1311], ["As", "1a", 0.3124, 0, 0.5875], ["As", "1a", 0.7827, 0, 0.3217], ["As", "1b", 0.2936, 0.5, 0.0458], ["As", "1b", 0.7662, 0.5, 0.8038]]}}, "values": {"formation_energy_eV_per_atom": -0.857, "energy_above_hull_meV_per_atom": 19, "cohesive_energy_eV_per_atom": 4.9, "band_gap_eV": 0.0, "states_at_fermi_level_per_eV_per_atom": 0.12, "unenhanced_sommerfeld_coefficient_mJ_per_K2_per_mol_of_atoms": 0.28, "density_g_per_cm3": 7.98, "volume_Å3_per_atom": 17.18, "magnetic_order": "none", "dimensions_of_bonding": 3, "is_polar": true, "nearest_neighbours_Å": {"Ni–As": 2.4, "Pd–As": 2.49, "Ti–As": 2.5, "Zr–As": 2.73}, "neighbours": {"Zr1": "5 As (2 at 2.73, 1 at 2.80 and 2 at 2.85 Å), 4 Pd (1 at 2.84, 2 at 2.99 and 1 at 3.23 Å), 2 Ni at 2.92 Å, 2 Ti at 3.35 and 3.39 Å and 2 Zr at 3.52 Å [1 more As at 3.68 Å]", "Zr2": "5 As (2 at 2.75, 1 at 2.88 and 2 at 2.89 Å), 1 Ni at 2.83 Å, 5 Pd (2 at 2.92, 2 at 2.93 and 1 at 3.19 Å) and 2 Zr at 3.52 Å [1 more As at 3.80 Å]", "Ti": "5 As (1 at 2.50, 2 at 2.63 and 2 at 2.70 Å), 4 Pd (2 at 2.97, 1 at 3.04 and 1 at 3.21 Å), 2 Ni at 3.05 Å and 2 Zr at 3.35 and 3.39 Å", "Ni": "4 As (1 at 2.40, 2 at 2.44 and 1 at 2.64 Å), 2 Pd at 2.71 Å, 3 Zr (1 at 2.83 and 2 at 2.92 Å) and 2 Ti at 3.05 Å [NiAs₄ tetrahedron, uneven bonds, angles 100 to 116°]", "Pd1": "4 As (1 at 2.52, 1 at 2.60 and 2 at 2.61 Å), 2 Pd at 2.89 Å, 3 Zr (2 at 2.92 and 1 at 3.23 Å) and 1 Ti at 3.04 Å", "Pd2": "4 As (1 at 2.49, 2 at 2.50 and 1 at 2.61 Å), 2 Ni at 2.71 Å, 3 Zr (1 at 2.84 and 2 at 2.93 Å) and 1 Ti at 3.21 Å [PdAs₄ tetrahedron, angles 101 to 115°]", "Pd3": "4 As (2 at 2.49, 1 at 2.52 and 1 at 2.61 Å), 2 Pd at 2.89 Å, 2 Ti at 2.97 Å and 3 Zr (2 at 2.99 and 1 at 3.19 Å)", "As1": "2 Ni at 2.44 Å, 1 Ti at 2.50 Å, 2 Pd at 2.52 and 2.61 Å and 2 Zr at 2.89 Å", "As2": "4 Pd (3 at 2.49 and 1 at 2.60 Å) and 3 Zr (2 at 2.75 and 1 at 2.80 Å)", "As3": "1 Ni at 2.40 Å, 3 Pd at 2.61 Å, 2 Ti at 2.70 Å and 3 Zr (2 at 2.73 and 1 at 2.88 Å)", "As4": "3 Pd (2 at 2.50 and 1 at 2.52 Å), 2 Ti at 2.63 Å, 1 Ni at 2.64 Å and 2 Zr at 2.85 Å"}, "shortest_distances_of_other_pairs_Å": {"Ti–Ti": 3.86, "Ni–Ni": 3.86}, "lowest_mixture_of_other_formulas": [{"formula": "Zr3Pd4As4", "space_group": "Pm", "share_of_atoms": 0.667, "formation_energy_eV_per_atom": -0.934, "structure_is_from": "OQMD"}, {"formula": "Ti3Ni4As4", "space_group": "Pm", "share_of_atoms": 0.167, "formation_energy_eV_per_atom": -0.76, "structure_is_from": "OQMD"}, {"formula": "Ti3Ni2Pd2As4", "space_group": "Pm", "share_of_atoms": 0.167, "formation_energy_eV_per_atom": -0.757, "structure_is_from": "OQMD"}], "energy_above_that_mixture_meV_per_atom": 19}, "notes_on_the_results": {"notes": ["Through its 5 As, Zr1 shares edges with 4 Zr, 2 Ti, 2 Ni and 4 Pd, and corners with 4 Ti and 8 Pd. Through its 5 As, Zr2 shares edges with 4 Zr, 1 Ni and 5 Pd, and corners with 4 Ti, 3 Ni and 5 Pd. Through its 5 As, Ti shares edges with 2 Zr, 2 Ti, 2 Ni and 4 Pd, and corners with 8 Zr, 2 Ni and 6 Pd. Through its 4 As, Ni shares edges with 3 Zr, 2 Ti and 2 Pd, and corners with 3 Zr, 2 Ti, 2 Ni (Ni–As–Ni 104°) and 6 Pd. Through its 4 As, Pd1 shares edges with 3 Zr, 1 Ti and 2 Pd, and corners with 5 Zr, 3 Ti, 4 Ni and 4 Pd (Pd–As–Pd 95 to 118°). Through its 4 As, Pd2 shares edges with 3 Zr, 1 Ti and 2 Ni, and corners with 3 Zr, 3 Ti and 8 Pd (Pd–As–Pd 101 to 129°). Through its 4 As, Pd3 shares edges with 3 Zr, 2 Ti and 2 Pd, and corners with 5 Zr, 2 Ni and 6 Pd (Pd–As–Pd 101 to 129°).", "No lower state came from starting with parallel or opposed spins.", "It has no gap, as the valence and conduction bands overlap, by at least 0.24 eV."]}, "run_times": {"relaxation_and_ground_state": ["The learned potential PET-OMat, first guess at the structure, which DFT may not use (11 atoms): 13 s on 4 vCPUs (Intel Xeon).", "r²SCAN single point, 4 runs (11 atoms): from 22 s (192 k-points, light settings) to 44 s (54 k-points, spin-polarised) on 4 vCPUs, summing to 2.3 min.", "r²SCAN single point, 8 runs: from 9 s (11 atoms, 168 k-points, spin-polarised, light settings) to 57 s (22 atoms, 96 k-points, spin-polarised, light settings) on 16 vCPUs, summing to 3.0 min.", "r²SCAN relaxation (11 atoms, 210 k-points, 6 steps): 16 s on 16 vCPUs (AMD EPYC).", "r²SCAN single point with band energies, 3 runs (11 atoms, 240 k-points): from 10 s (bands at 40 k-points) to 35 s (bands at 1,108 k-points) on 16 vCPUs (AMD EPYC), summing to 74 s.", "r²SCAN single point with band energies (11 atoms, 240 k-points, bands at 10 k-points): 34 s on 4 vCPUs (AMD EPYC).", "Together these used 85 vCPU-minutes."]}}